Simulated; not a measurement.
{"material": "amorphous Sb₄₂Te₅₈", "nominal_atomic_percent": {"Sb": 42.0, "Te": 58.0}, "how_its_cells_were_made": "A learned potential (a NEP) cooled 6 melts of about 100 atoms (starting temperature 1200 K) at 0.7 to 6.3 K/ps, under 0.3 GPa, and another, PET-MAD, annealed them. VASP, in r²SCAN+rVV10 without spin, then relaxed each glass's atoms and volume at 0 K. The melts were cooled under a load, which was chosen to bring six trial glasses near their measured densities. So fast a quench leaves more disorder than a real glass has, and the composition may really crystallise or unmix.", "cell": "Number 3 of 6. One cell's values scatter about the glass's.", "atoms_in_the_cell": {"Sb": 42, "Te": 58}, "structure": {"method": "A learned potential's quench, last relaxed in r²SCAN+rVV10 by our DFT code.", "cubic_cell_side_angstrom": 15.312, "positions_angstrom": {"Sb": [[2.27, 8.03, 8.14], [9.99, 4.56, 10.22], [14.7, 14.83, 11.31], [2.35, 11.36, 0.13], [8.3, 1.91, 1.22], [6.12, 11.42, 4.45], [5.85, 4.88, 9.19], [8.2, 5.83, 15.11], [1.28, 8.79, 4.34], [1.81, 1.91, 13.94], [11.37, 0.6, 2.86], [11.85, 2.84, 6.84], [10.6, 8.35, 11.41], [7.03, 13.36, 0.06], [5.43, 8.55, 13.98], [14.09, 6.64, 9.82], [12.51, 0.25, 9.5], [14.04, 7.67, 13.85], [13.78, 3.87, 0.47], [14.18, 10.69, 2.11], [3.85, 5.44, 11.31], [2.44, 6.36, 1.25], [10.6, 12.34, 12.11], [2.34, 2.16, 9.1], [10.28, 6.65, 7.61], [14.5, 4.43, 3.22], [9.67, 6.57, 3.87], [12.03, 12.55, 5.39], [4.12, 14.53, 11.41], [4.41, 1.64, 1.0], [14.87, 10.99, 7.32], [11.19, 0.87, 12.07], [9.27, 14.35, 8.57], [6.73, 2.38, 10.48], [7.57, 2.6, 5.14], [5.62, 14.33, 4.38], [3.97, 10.79, 10.07], [13.72, 1.74, 4.16], [9.79, 11.53, 8.29], [2.82, 1.34, 5.2], [8.71, 9.81, 1.24], [4.01, 5.87, 5.22]], "Te": [[4.92, 7.64, 7.35], [1.54, 11.5, 2.89], [14.94, 11.47, 14.71], [0.63, 5.13, 14.45], [12.44, 9.92, 12.83], [8.85, 11.41, 3.86], [1.97, 3.99, 3.03], [12.35, 12.9, 2.59], [14.53, 13.61, 6.29], [14.86, 2.2, 12.19], [7.37, 7.14, 2.23], [8.67, 8.32, 13.89], [7.48, 5.35, 5.79], [8.66, 10.5, 10.72], [2.57, 8.69, 14.47], [11.76, 6.23, 0.37], [9.64, 12.17, 14.98], [12.67, 5.82, 12.15], [12.29, 5.53, 5.96], [7.91, 6.51, 10.22], [5.95, 10.94, 1.14], [9.26, 2.64, 8.24], [0.55, 8.08, 11.56], [6.47, 14.23, 7.93], [5.28, 12.13, 12.22], [0.44, 0.14, 3.06], [5.21, 8.41, 11.13], [12.1, 8.59, 8.85], [4.56, 2.37, 7.36], [15.3, 7.53, 2.07], [13.77, 9.48, 5.16], [12.22, 12.45, 9.52], [1.24, 6.33, 6.06], [3.12, 13.93, 5.77], [15.06, 1.01, 0.48], [1.71, 4.87, 9.5], [4.05, 8.03, 3.4], [6.42, 1.37, 14.39], [0.59, 1.9, 6.83], [2.32, 10.55, 6.74], [13.37, 3.14, 9.16], [9.98, 3.05, 3.71], [4.29, 2.7, 11.95], [9.42, 8.69, 5.73], [2.38, 13.4, 9.49], [10.27, 14.74, 5.79], [12.79, 14.12, 13.33], [6.41, 11.54, 7.37], [8.25, 14.57, 2.37], [11.53, 8.33, 2.18], [8.85, 14.64, 11.79], [1.25, 11.08, 10.88], [4.26, 14.26, 1.87], [10.95, 1.51, 0.16], [5.44, 5.71, 14.31], [2.26, 14.46, 13.52], [5.74, 3.27, 2.94], [8.63, 3.3, 12.4]]}}, "density": {"method": "The volume that VASP's r²SCAN+rVV10 gave after the learned potential's quench.", "known_error": "It was about 4% under the measured density in 32 chalcogenide glasses and films.", "g_per_cm3": 5.79}, "thermal_conductivity": {"method": "Calculated by the harmonic theory of Allen and Feldman, in r²SCAN+rVV10 without spin, by our plane-wave PAW DFT code. That relaxed the cell's atoms again at its volume, to 0.003 eV/Å, and found its force constants by perturbation theory, at 300 eV and Γ. They were interpolated to 4×4×4 wavevectors, with the long-ranged forces of the Born charges. A mode's diffusivity sums its couplings to the others by the heat flux, and we gave that sum's delta function a Gaussian's standard deviation of 0.26 meV, which is four spacings of the lower half of the modes. The modes have Bose–Einstein statistics, and the structure is frozen at every temperature. Anharmonicity, the long free paths of sound waves, any electrons' heat and a film's interfaces are left out.", "known_error": "It usually reads low, and it failed its check on changes. For about 35 chalcogenide glasses and films at room temperature, it gave a median of about 0.75 of the measured value, and 0.6 to 1.15 for eight in ten. Most bulk selenides read about 0.7, as did Ge₂Sb₂Te₅, the best-measured film, while one laboratory's films and two Te-rich glasses mostly read high. It followed the changes among bulk Ge–Ga–Se glasses, but among like tellurides it did worse than assuming none. Other temperatures are unchecked, and many such glasses soften or crystallise below 600 K.", "cautions": ["Some of these results are doubtful; see the notes after them."], "at_300_k_w_per_m_k": 0.154, "along_x_y_and_z_at_300_k_w_per_m_k": [0.152, 0.147, 0.163], "by_temperature_w_per_m_k": {"100 K": 0.144, "150 K": 0.15, "200 K": 0.152, "250 K": 0.153, "300 K": 0.154, "400 K": 0.155, "500 K": 0.155, "600 K": 0.155}, "notes_on_the_results": {"cautions": ["In this cell, some interpolated modes away from Γ are imaginary, and are left out."]}}, "dielectric_response": {"method": "Perturbation theory in r²SCAN+rVV10 by our DFT code, on one shifted k-point, with the ions' part from the harmonic modes at Γ. One soft mode can dominate that part in a cell.", "known_error": "These weren't checked against measurements, and defect levels in a quenched cell's gap can inflate them. In 99 chalcogenide cells the electronic constant was a median 6% above that of a method in VASP, and the static one 9%. In this cell, the program warned that the k-points may be too few for this response.", "electronic_dielectric_constant": 19.7, "static_dielectric_constant": 48.6, "mean_born_charges_e": {"Sb": 2.94, "Te": -2.13}}, "notes_on_the_results": {"remarks": ["5 of the 6 melts showed Bragg peaks at first, and ended amorphous only when cooled again, faster."]}, "run_times": ["r²SCAN+rVV10 relaxation, perturbation theory with a field and Allen–Feldman sums in our DFT code (100 atoms): 3,056 s on 16 vCPUs (AMD EPYC)."]}